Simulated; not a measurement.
{"formula": "BaSc2Te4", "space_group": "Pnma", "property": "point defect", "of": {"defect": "interstitial Sc"}, "method": {"name": "DD-RSH-CAM supercell at one k-point, with the atoms held where r²SCAN+rVV10 left them after a search in PBEsol, and corrected for its size", "program": "VASP 6.6.1, with our DFT code for the band gap and the permittivities, and pydefect 0.10.1 for the correction"}, "notes": ["Charges from +3 to +1 were calculated, in a supercell of 84 atoms whose images lie 12.9 Å apart. There, at one mean-value k-point, away from Γ, VASP relaxed eleven defect structures with PBEsol, and then, with r²SCAN+rVV10, the best at each charge that the defect held. A relaxation stops, often at its first step in the second functional, once it is predicted to gain under 4 meV more in the first or 8 meV in the second, and that gain is counted. One that runs out of steps may have up to 50 meV left. The size correction (after Kumagai and Oba) uses a static permittivity of 16 to 20 by axis.", "Where Sc has a partly filled d or f shell, its levels are less sure, since its structures and spins come from semilocal functionals, and a hybrid too can misplace such a shell.", "Each charge's spin was chosen at a k-point that splits degenerate levels, and in PBEsol unless another came close there, so a higher one may be the true one. Only its likeliest places were calculated, so a lower one may have been missed. Only the nearest neighbours are listed, so longer bonds may be left out.", "The remaining notes are on the crystal's structure and ground state.", "Without spin–orbit coupling, a narrow gap in r²SCAN+rVV10 of a compound of Sb, Te, Hg or Tl can be too wide as well as too narrow.", "With spin–orbit coupling a gap in r²SCAN+rVV10 is usually too narrow, so it needn't be nearer the real one than the gap without."], "caution": "The crystal's structure or ground state is in some doubt; see the notes after the results.", "values": {"host_band_gap_eV": 1.16, "stable_charges": [3, 2, 1, 0], "further_charges_may_be_stable": true, "transition_levels": [{"charges": "+3/+2", "above_valence_band_eV": 0.45, "below_conduction_band_eV": 0.7}, {"charges": "+2/+1", "above_valence_band_eV": 1.11, "below_conduction_band_eV": 0.05}, {"charges": "+1/0", "above_valence_band_eV": null, "below_conduction_band_eV": null}]}, "structure": {"cell": {"a": 13.349, "b": 4.284, "c": 15.595}, "sites": [["Ba", "4c", 0.2374, 0.25, 0.1718], ["Sc", "4c", 0.0561, 0.25, 0.3904], ["Sc", "4c", 0.0804, 0.25, 0.9035], ["Te", "4c", 0.0882, 0.25, 0.5738], ["Te", "4c", 0.297, 0.25, 0.8502], ["Te", "4c", 0.3781, 0.25, 0.5264], ["Te", "4c", 0.4716, 0.25, 0.2845]], "relaxed_in": "r²SCAN+rVV10", "starting_structure": "a calculated one from the Materials Project"}, "ground_state": {"method": "r²SCAN+rVV10", "program": "our DFT code", "energy_above_hull_meV_per_atom": 0, "magnetic_order": "none"}, "notes_on_the_results": {"notes": ["VASP then ran DD-RSH-CAM on four of the defect's structures and on the perfect cell, with the atoms held. Those are the states that were stable in r²SCAN or might become so, with any other spin that lay lowest in PBEsol but that neither of the two could hold, and the hybrid hasn't tested any other charge. The valence-band top is the perfect cell's highest level, moved by r²SCAN's step from its k-point to the true top, and the gap of 1.2 eV is DD-RSH-CAM's by our DFT code. These values leave out spin–orbit coupling, which narrows the ground state's gap by 0.22 eV. DD-RSH-CAM's share of exact exchange falls from 100% at short range to 11% at long range, which is the inverse of the crystal's electronic permittivity, and is half way between at 0.4 Å.", "As the Fermi level rises through the gap, the defect's charge goes from +3 to +2, then +1, then 0. (+3/+2) lies 0.45 eV above the valence-band top and 0.70 eV below the conduction-band bottom. (+2/+1) lies 1.11 eV above the valence-band top and 0.05 eV below the conduction-band bottom. (+1/0) isn't settled: at a charge of 0, a further electron may well be held like the one before it, but this method can't show by how much. It isn't known whether the defect can turn negative.", "Counting from the valence-band top, the study from r²SCAN+rVV10's energies, in HSE06's gap of 1.0 eV, has (+3/+2) at 0.32 eV; (+2/+1) at 0.85 eV; (+1/0) not settled. That puts (+3/+2) 0.72 eV and (+2/+1) 0.19 eV below HSE06's conduction-band bottom.", "At a charge of +3, it has 4 Te at 2.62 to 2.78 Å and 1 Sc at 3.09 Å. At a charge of +2, with one unpaired electron and 86% of the atoms' spin on two Sc, it has 4 Te at 2.66 to 2.83 Å and 1 Sc at 2.94 Å. At a charge of +1, with two unpaired electrons and 80% of the atoms' spin on four Sc, it has 4 Te at 2.68 to 2.78 Å and 2 Sc at 3.08 Å.", "The remaining notes are on the crystal's structure and ground state.", "The ground state's band edges weren't searched for again with spin–orbit coupling, so its gap with that may be too wide."], "on_the_method": {"known_error": "This sort of defect wasn't checked systematically, but donors' levels deeper than 0.1 eV were 0.4 eV from measured ones on average, and anion vacancies' 0.2 eV."}}, "run_times": {"this_property": ["Our DFT code, r²SCAN DFPT permittivity and Born charges with their ground state (28 atoms, 60 k-points, further k-points of its own for the field's response): 4.8 min on 16 vCPUs (AMD EPYC).", "Our DFT code, RPA@r²SCAN dielectric matrix at one q-point with its ground state (28 atoms, 2 k-points, 3,720 empty bands, 100 eV screening cutoff): 6.7 min on 16 vCPUs (AMD EPYC).", "Our DFT code, DD-RSH-CAM single point (28 atoms, 10 k-points): 5.1 min on 32 vCPUs (AMD EPYC).", "Our DFT code, DD-RSH-CAM's screened stand-in single point with band energies (28 atoms, 10 k-points, bands at 1 k-point): 4.8 min on 32 vCPUs (AMD EPYC).", "Our DFT code, r²SCAN single point, 2 runs (28 atoms): 23 s (12 k-points) and 91 s (60 k-points) on 4 vCPUs (Intel Xeon).", "Our DFT code, r²SCAN single point with band energies (28 atoms, 24 k-points, bands at 63 k-points): 4 s on one H100 GPU.", "Our DFT code, r²SCAN single point with band energies (28 atoms, 24 k-points, bands at 4 k-points): 67 s on 4 vCPUs (Intel Xeon Platinum 8375C).", "Our DFT code, HSE06 single point with band energies (28 atoms, 10 k-points, bands at 1 k-point): 4.8 min on 32 vCPUs (AMD EPYC).", "Our DFT code, r²SCAN single point with band energies (28 atoms, 24 k-points, bands at 4 k-points): 16 s on 16 vCPUs (AMD EPYC).", "Our DFT code, r²SCAN DFPT Γ-point phonons, permittivity and Born charges with their ground state (28 atoms, 60 k-points, further k-points of its own for the field's response): 9.6 min on 16 vCPUs (AMD EPYC).", "pydefect, finite-size charge corrections, 23 runs: 2 to 6 s each on 4 vCPUs, summing to 66 s.", "Its runs, timed or not, include those on the perfect crystal, and the semilocal search for the defect's structures."]}}